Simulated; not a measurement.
{"material": "AlN with Zn on 16.7% of the cation sites and Ge on 16.7% of the cation sites, stress-free", "series": ["AlN with 8 Zn on cation sites and 8 X on cation sites, in a cell of 48 formula units, stress-free: the element X changes", "AlN with 8 X on cation sites and 8 Ge on cation sites, in a cell of 48 formula units, stress-free: the element X changes", "AlN with n Zn on cation sites and n Ge on cation sites, in a cell of 48 formula units, stress-free: the number n changes"], "method": "Plane-wave PAW DFT in our DFT code, with static nuclei, in a neutral periodic cell of 48 formula units, Al32Zn8Ge8N48. Structures were searched with the learned potential PET-MAD, which also proposed the steps, and relaxed on r²SCAN+rVV10's forces at the k-point (¼, ¼, ¼). Values in r²SCAN, PBEsol and LDA are each relaxed again in that functional, on its own lattice, and HSE06's are single points on the r²SCAN+rVV10 structures. Energies, gaps and charges are taken on four k-points that include Γ, after a search for lower electronic states, which also tries spin in the main method, and in the others if the gap is narrow. A gap is between the last filled and the first empty level there, a defect's included. The smooth cutoff is centred at 570 eV, or 510 eV in HSE06. The cell's size and c/a are free, and it keeps its hexagonal or cubic shape. The cations are in one fixed quasi-random arrangement. VASP 6.6.1 repeated the r²SCAN+rVV10 points at (¼, ¼, ¼) and 600 eV. Coordinations are Hoppe's effective ones, with their weighted bond lengths. The layered structure is the wurtzite's own cell, relaxed with each column's mean buckling held at zero, so it needn't be a minimum. Rock salt and zinc blende have a quasi-random arrangement of their own. Two cells' levels are lined up by the mean electrostatic potential at their N atoms. There is no vibrational, surface or interface energy.", "known_errors": ["The checks against measurements give mean differences, for r²SCAN+rVV10 unless another method is named. Our marks were set beforehand. A value's is in brackets, and changes between compositions or stresses have to be within 50% of their size, with 80% going the right way.", "The lattice constant a, against AlScN and GaScN films: 0.8% off on 13 values (mark 1%); the changes are 31% off; 9 of 9 go the right way. This met our marks.", "The ratio c/a, against AlScN, AlBN, GaScN and ZnMgO films: 0.9% off on 20 values (mark 1.5%); the changes are 33% off; 12 of 12 go the right way. This met our marks.", "The HSE06 gap, against AlScN, AlBN, AlYN and ZnMgO films: 12% off on 13 values (mark 10%); the changes are 39% off; 7 of 8 go the right way. This missed our marks.", "The dopant's share past which rock salt is lower than wurtzite, against where it first appears in films: 33% off on 4 values (mark 25%). This missed our marks. It's 49% against 35 to 40% in AlScN, 37% against 58% in ZnMgO, and 19% against 30% in AlCrN.", "Other dopants weren't checked, nor the effects of vacancies or strain.", "VASP's r²SCAN+rVV10 differs by 1% on 7 energies (of 339 meV per formula unit on average).", "In undoped crystals, on 33 energies (of 350 meV per formula unit on average), the differences from the RPA are 3% for r²SCAN+rVV10, 5% for r²SCAN, 9% for PBEsol, 6% for LDA and 4% for HSE06.", "A doped cell's stress-free phases are searched twice, the second time harder. So a lower form may remain.", "Another quasi-random arrangement of the dopants changed 36 energies between phases by 5% on average, and 27 meV per formula unit at most."], "energy_over_the_wurtzite_phase_meV_per_formula_unit": {"layered hexagonal (held flat)": {"r²SCAN+rVV10": 334.7, "r²SCAN": 344.6, "PBEsol": 299.0, "LDA": 303.6, "HSE06": 333.6, "r²SCAN+rVV10 in VASP": 333.2, "methods_agree_on_the_sign": "yes"}, "rock salt": {"r²SCAN+rVV10": 490.0, "r²SCAN": 535.9, "PBEsol": 408.0, "LDA": 403.9, "HSE06": 501.2, "r²SCAN+rVV10 in VASP": 481.6, "methods_agree_on_the_sign": "yes"}, "zinc blende": {"r²SCAN+rVV10": -0.8, "r²SCAN": 0.0, "PBEsol": -2.3, "LDA": -3.6, "HSE06": 5.0, "r²SCAN+rVV10 in VASP": -1.4, "methods_agree_on_the_sign": "no"}}, "lowest_of_these": {"r²SCAN+rVV10": "zinc blende or wurtzite (within 2 meV)", "r²SCAN": "wurtzite or zinc blende (within 2 meV)", "PBEsol": "zinc blende", "LDA": "zinc blende", "HSE06": "wurtzite", "r²SCAN+rVV10 in VASP": "zinc blende or wurtzite (within 2 meV)"}, "changes": {"from": "AlN, stress-free", "the layered hexagonal (held flat) phase's energy over the wurtzite phase's, in meV per formula unit": {"r²SCAN+rVV10": 117.3, "r²SCAN": 117.2, "PBEsol": 114.3, "LDA": 122.4, "HSE06": 117.7, "methods_agree_on_the_sign": "yes"}, "the rock salt phase's energy over the wurtzite phase's, in meV per formula unit": {"r²SCAN+rVV10": 189.1, "r²SCAN": 193.7, "PBEsol": 199.3, "LDA": 209.9, "HSE06": 210.8, "methods_agree_on_the_sign": "yes"}, "the zinc blende phase's energy over the wurtzite phase's, in meV per formula unit": {"r²SCAN+rVV10": -48.7, "r²SCAN": -48.3, "PBEsol": -46.8, "LDA": -48.7, "HSE06": -47.3, "methods_agree_on_the_sign": "yes"}, "the wurtzite phase's gap, in eV": {"r²SCAN+rVV10": -2.62, "r²SCAN": -2.62, "PBEsol": -2.34, "LDA": -2.45, "HSE06": -2.42, "methods_agree_on_the_sign": "yes"}, "the wurtzite phase's last filled and first empty levels, in eV": {"HSE06": [1.59, -0.82]}}, "phases": {"wurtzite": {"search": "PET-MAD relaxed 51 starts, of which 51 kept this phase, and r²SCAN+rVV10 refined 2.", "r²SCAN+rVV10": {"a_A": 3.129, "c_A": 5.058, "c_over_a": 1.617, "mean_u": 0.3787, "least_and_most_buckling_of_a_column_A": [0.53, 0.68], "volume_per_cation_site_A3": 21.44, "by_element": {"Al": {"coordination": 3.9, "bond_A": 1.886, "bader_charge_e": 2.5}, "Zn": {"coordination": 3.9, "bond_A": 2.014, "bader_charge_e": 1.11}, "Ge": {"coordination": 3.9, "bond_A": 1.87, "bader_charge_e": 2.07}, "N": {"coordination": 3.9, "bond_A": 1.898, "bader_charge_e": -2.2}}}, "r²SCAN": {"a_A": 3.134, "c_A": 5.066}, "PBEsol": {"a_A": 3.136, "c_A": 5.068}, "LDA": {"a_A": 3.109, "c_A": 5.027}, "gap_eV": {"r²SCAN+rVV10": 2.27, "r²SCAN": 2.28, "PBEsol": 1.77, "LDA": 1.97, "HSE06": 3.21}}, "layered hexagonal (held flat)": {"r²SCAN+rVV10": {"a_A": 3.303, "c_A": 4.304, "c_over_a": 1.303, "mean_u": 0.5, "least_and_most_buckling_of_a_column_A": [0.0, 0.0], "volume_per_cation_site_A3": 20.33, "by_element": {"Al": {"coordination": 4.3, "bond_A": 1.938, "bader_charge_e": 2.52}, "Zn": {"coordination": 4.4, "bond_A": 2.051, "bader_charge_e": 1.16}, "Ge": {"coordination": 4.2, "bond_A": 1.912, "bader_charge_e": 2.13}, "N": {"coordination": 4.3, "bond_A": 1.947, "bader_charge_e": -2.23}}}, "r²SCAN": {"a_A": 3.306, "c_A": 4.316}, "PBEsol": {"a_A": 3.312, "c_A": 4.314}, "LDA": {"a_A": 3.286, "c_A": 4.272}, "gap_eV": {"r²SCAN+rVV10": 1.53, "r²SCAN": 1.55, "PBEsol": 1.02, "LDA": 1.01, "HSE06": 2.45}, "last_filled_and_first_empty_levels'_shifts_from_the_wurtzite_phase_eV": {"HSE06": [0.73, -0.03]}}, "rock salt": {"search": "PET-MAD relaxed 51 starts, of which 51 kept this phase, and r²SCAN+rVV10 refined 2.", "r²SCAN+rVV10": {"a_A": 4.104, "volume_per_cation_site_A3": 17.28, "by_element": {"Al": {"coordination": 5.9, "bond_A": 2.036, "bader_charge_e": 2.54}, "Ge": {"coordination": 5.9, "bond_A": 2.012, "bader_charge_e": 2.17}, "Zn": {"coordination": 5.9, "bond_A": 2.131, "bader_charge_e": 1.22}, "N": {"coordination": 5.8, "bond_A": 2.044, "bader_charge_e": -2.25}}}, "r²SCAN": {"a_A": 4.11}, "PBEsol": {"a_A": 4.114}, "LDA": {"a_A": 4.079}, "gap_eV": {"r²SCAN+rVV10": 2.16, "r²SCAN": 2.16, "PBEsol": 1.59, "LDA": 1.63, "HSE06": 3.08}, "last_filled_and_first_empty_levels'_shifts_from_the_wurtzite_phase_eV": {"HSE06": [0.05, -0.09]}}, "zinc blende": {"search": "PET-MAD relaxed 51 starts, of which 51 kept this phase, and r²SCAN+rVV10 refined 2.", "r²SCAN+rVV10": {"a_A": 4.408, "volume_per_cation_site_A3": 21.41, "by_element": {"Al": {"coordination": 3.9, "bond_A": 1.886, "bader_charge_e": 2.49}, "Ge": {"coordination": 4.0, "bond_A": 1.873, "bader_charge_e": 2.05}, "Zn": {"coordination": 3.9, "bond_A": 2.013, "bader_charge_e": 1.09}, "N": {"coordination": 3.9, "bond_A": 1.899, "bader_charge_e": -2.19}}}, "r²SCAN": {"a_A": 4.415}, "PBEsol": {"a_A": 4.417}, "LDA": {"a_A": 4.38}, "gap_eV": {"r²SCAN+rVV10": 2.72, "r²SCAN": 2.72, "PBEsol": 2.19, "LDA": 2.41, "HSE06": 3.62}, "last_filled_and_first_empty_levels'_shifts_from_the_wurtzite_phase_eV": {"HSE06": [-0.38, 0.03]}}}, "r²SCAN+rVV10_structure_of_the_wurtzite_phase": {"cell_A": [[9.386, 0.0, 0.0], [0.0, 10.838, 0.0], [0.0, 0.0, 10.116]], "fractional_positions": {"Al": "0.9968 0.9989 0.9982; 0.1672 0.2460 0.0010; 0.0030 0.1638 0.2496; 0.9988 0.0009 0.5014; 0.1677 0.2474 0.5031; 0.0009 0.1662 0.7483; 0.1648 0.4135 0.7461; 0.9958 0.6679 0.2520; 0.1667 0.9219 0.2492; 0.0008 0.4991 0.5065; 0.9960 0.6667 0.7465; 0.1665 0.9193 0.7482; 0.3302 0.1640 0.2498; 0.4973 0.4153 0.2495; 0.4986 0.2468 0.5018; 0.3332 0.5000 0.0004; 0.5029 0.7508 0.9919; 0.5020 0.9234 0.2536; 0.5045 0.7564 0.5047; 0.5009 0.9167 0.7502; 0.8351 0.2473 0.9953; 0.6657 0.1646 0.2518; 0.6657 0.0010 0.5002; 0.8338 0.2452 0.5025; 0.6639 0.1668 0.7461; 0.8327 0.4151 0.7460; 0.6661 0.5007 0.9952; 0.8312 0.9211 0.2539; 0.6660 0.4997 0.5052; 0.8320 0.7547 0.5032; 0.6678 0.6670 0.7498; 0.8333 0.9199 0.7491", "Zn": "0.1679 0.4096 0.2525; 0.3394 0.9987 0.9989; 0.3370 0.0032 0.5036; 0.3353 0.1640 0.7474; 0.5033 0.4136 0.7498; 0.3382 0.6706 0.7495; 0.6668 0.9985 0.9990; 0.8260 0.7569 0.9960", "Ge": "0.0010 0.4986 0.9967; 0.1685 0.7505 0.9952; 0.1601 0.7540 0.5034; 0.4993 0.2507 0.9995; 0.3345 0.6659 0.2473; 0.3308 0.4946 0.5064; 0.8347 0.4142 0.2509; 0.6693 0.6684 0.2537", "N": "0.9981 0.9981 0.1888; 0.1642 0.2405 0.1853; 0.9997 0.1665 0.4370; 0.1651 0.4194 0.4487; 0.0008 0.0020 0.6868; 0.1549 0.2541 0.6865; 0.0010 0.1668 0.9389; 0.1652 0.4170 0.9413; 0.9888 0.5050 0.1843; 0.1664 0.7475 0.1889; 0.9996 0.6638 0.4395; 0.1540 0.9081 0.4332; 0.9980 0.5007 0.6920; 0.1547 0.7530 0.6839; 0.0099 0.6599 0.9369; 0.1558 0.9081 0.9375; 0.3338 0.9970 0.2021; 0.5019 0.2514 0.1904; 0.3325 0.1796 0.4332; 0.4985 0.4221 0.4372; 0.3325 0.9873 0.6965; 0.5097 0.2467 0.6802; 0.3359 0.1776 0.9485; 0.4991 0.4178 0.9547; 0.3407 0.5064 0.1892; 0.5022 0.7479 0.1909; 0.3304 0.6671 0.4378; 0.5115 0.9107 0.4354; 0.3247 0.4976 0.6850; 0.5125 0.7521 0.6840; 0.3312 0.6660 0.9528; 0.5025 0.9061 0.9330; 0.6682 0.0022 0.2006; 0.8334 0.2531 0.1879; 0.6682 0.1699 0.4372; 0.8348 0.4167 0.4364; 0.6686 0.0016 0.6870; 0.8343 0.2503 0.6892; 0.6651 0.1818 0.9357; 0.8366 0.4178 0.9399; 0.6693 0.5006 0.1918; 0.8306 0.7509 0.2022; 0.6670 0.6641 0.4380; 0.8343 0.9175 0.4421; 0.6798 0.5056 0.6855; 0.8340 0.7510 0.6886; 0.6580 0.6584 0.9366; 0.8424 0.9228 0.9303"}}, "run_times": ["one phase's search with PET-MAD, and its r²SCAN+rVV10 relaxations in our DFT code, 6 runs (96 atoms): 85 to 162 s each on 8 vCPUs (AMD EPYC, AMD EPYC 9755, Intel Xeon).", "one route's r²SCAN+rVV10 relaxations and elastic bands in our DFT code, with starts and steps from PET-MAD (96 atoms): 761 s on 8 vCPUs (AMD EPYC 9755).", "r²SCAN+rVV10 single points in our DFT code, with a search for lower electronic states and Bader charges (96 atoms): 442 s on 8 vCPUs (AMD EPYC 9755).", "the phases, bands and saddle relaxed again in r²SCAN, in our DFT code, with steps from PET-MAD (96 atoms): 391 s on 8 vCPUs (AMD EPYC 9755).", "r²SCAN single points in our DFT code, with a search for lower electronic states (96 atoms): 102 s on 8 vCPUs (AMD EPYC 9755).", "the phases, bands and saddle relaxed again in PBEsol, in our DFT code, with steps from PET-MAD (96 atoms): 349 s on 8 vCPUs (AMD EPYC 9755).", "PBEsol single points in our DFT code, with a search for lower electronic states (96 atoms): 83 s on 8 vCPUs (AMD EPYC 9755).", "the phases, bands and saddle relaxed again in LDA, in our DFT code, with steps from PET-MAD (96 atoms): 426 s on 8 vCPUs (AMD EPYC 9755).", "LDA single points in our DFT code, with a search for lower electronic states (96 atoms): 68 s on 8 vCPUs (AMD EPYC 9755).", "HSE06 single points in our DFT code, with a search for lower electronic states (96 atoms): 35 s on one H100."]}